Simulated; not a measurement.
{"formula": "AgWAsO6", "space_group": "P-31c", "property": "band gap under pressure", "method": {"name": "r²SCAN, from cells of slightly less and more volume with the shape and atoms relaxed, at 0 K", "program": "dft", "known_error": "In our tests of r²SCAN on nine mostly stiff crystals without moments, the gap's dE/d ln V was on average 1.0 eV from the measured one and its dE/dP 7 meV per GPa, though a soft crystal's error per GPa can be many times that."}, "notes": ["The slopes leave out spin–orbit coupling, which can change them.", "The remaining notes are on the crystal's structure and ground state.", "r²SCAN puts Cu's and Ag's filled d levels too high, so such a compound's gap is typically 0.8 to 1.5 eV too narrow, and can close."], "values": {"gap_slope_with_pressure_meV_per_GPa": -81.3, "gap_slope_with_log_volume_eV": 5.11, "least_direct_gap_slope_with_log_volume_eV": 4.55, "hydrostatic_bulk_modulus_GPa": 62.8}, "structure": {"cell": {"a": 5.051, "c": 10.262}, "sites": [["Ag", "2b", 0, 0, 0], ["W", "2c", "1/3", "2/3", 0.25], ["As", "2d", "2/3", "1/3", 0.25], ["O", "12i", 0.0123, 0.3911, 0.6485]], "relaxed_in": "r²SCAN", "starting_structure": "a calculated one from the Alexandria database"}, "ground_state": {"method": "r²SCAN", "program": "dft", "energy_above_hull_meV_per_atom": 100, "band_gap_eV": 0.48, "band_gap_with_spin_orbit_eV": 0.44, "magnetic_order": "none"}, "notes_on_the_results": {"notes": ["With 2% less and more volume (steps of 0.02 in ln V), and the shape and atoms relaxed, the pressure changes by +1.34 and −1.17 GPa, which is a bulk modulus of 62.8 GPa. Each 1% of volume changes a by 0.07% and c by 0.86%.", "The r²SCAN gap changes by −100 meV when squeezed and by +105 meV when stretched, so dE/d ln V is 5.11 eV and dE/dP is −81.3 meV per GPa.", "The least direct gap changes by −88 meV when squeezed and by +94 meV when stretched, so its dE/d ln V is 4.55 eV and its dE/dP is −72.5 meV per GPa."]}, "run_times": {"this_property": ["r²SCAN relaxation in a fixed cell, 5 runs (18 atoms, 256 k-points): from 8 s to 32 s (both of those: 1 step) on 16 vCPUs, summing to 77 s.", "r²SCAN single point with band energies, 3 runs (18 atoms, 108 k-points, bands at 28 k-points): 14 s each on 4 vCPUs, summing to 42 s.", "Together these used 23 vCPU-minutes."]}}